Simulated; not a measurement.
{"formula": "KMoOCl4", "space_group": "P2_1/c", "property": "altermagnetism and spin splitting", "method": {"name": "r²SCAN+U+rVV10 (U = 2.7 eV on Mo)", "program": "dft", "known_error": "Its classing of a given order agreed with a second analysis for all 137 antiferromagnets in our tests, so it is as sure as the calculated order and structure."}, "notes": ["These values belong to the calculated collinear order, which may well not be the real one, and another order would have others.", "In the calculated order, spins are parallel out to 4.76 Å, and opposed in all of the Mo1–Mo2 pairs at 5.70 Å and in all of the Mo1–Mo1 pairs at 6.37 Å. An element's sites are numbered as they come in the structure. The real crystal's pattern can be another.", "The remaining notes are on the crystal's structure and ground state.", "r²SCAN+U+rVV10 can choose the wrong magnetic order, or give one to a crystal that really has none.", "A U can give moments to a compound with one d electron that really has none, as it does the metal SrVO₃, and VO₂, whose ions really pair."], "caution": "Some of these results are doubtful; see the notes after them.", "structure": {"cell": {"a": 6.546, "b": 9.015, "c": 22.897, "beta": 92.59}, "sites": [["K", "4e", 0.1747, 0.2147, 0.034], ["K", "4e", 0.2469, 0.0098, 0.2643], ["Mo", "4e", 0.222, 0.6079, 0.1193], ["Mo", "4e", 0.286, 0.0197, 0.863], ["O", "4e", -0.0012, 0.5349, 0.135], ["O", "4e", 0.5071, 0.543, 0.3407], ["Cl", "4e", 0.0486, 0.672, 0.339], ["Cl", "4e", 0.1158, 0.6422, 0.5953], ["Cl", "4e", 0.1615, 0.1477, 0.7788], ["Cl", "4e", 0.2387, 0.5665, 0.0179], ["Cl", "4e", 0.2849, 0.5744, 0.4596], ["Cl", "4e", 0.3431, 0.6939, 0.2122], ["Cl", "4e", 0.3776, 0.2535, 0.9072], ["Cl", "4e", 0.4406, 0.1008, 0.6328]], "relaxed_in": "r²SCAN+U+rVV10 (U = 2.7 eV on Mo)", "starting_structure": "a calculated one from the Materials Project"}, "values": {"is_altermagnet": false, "largest_spin_moment_within_a_sphere_μB": 0.4, "best_other_order_less_best_altermagnet_meV_per_magnetic_atom": -0.2}, "ground_state": {"method": "r²SCAN+U+rVV10", "program": "dft", "energy_above_hull_meV_per_atom": 0, "magnetic_order": "antiferromagnetic", "kind_of_order_is_decided_in_this_method": false}, "notes_on_the_results": {"notes": ["It isn't an altermagnet, since an inversion takes one spin's atoms to the other's, which makes the two spins' bands the same at every k-point. Of the orders that were searched, the best altermagnet lies within 0.5 meV per Mo of it, which is too close to rank. That compares the best order of each sort on the structure and k-points of the search's rougher runs, and so leaves out what each gains by relaxing.", "The remaining notes are on the crystal's structure and ground state.", "The magnetic order is undecided, since the lowest states are too close to rank with confidence.", "The gap depends on the order: in r²SCAN+U+rVV10 and on the same k-points, another state, with a net moment of 0.5 μB per formula unit, has a gap that is 0.08 eV narrower.", "The gap in r²SCAN+U+rVV10 may be too narrow, but a U on Mo or W can also open a gap in a crystal that is really a metal."]}}